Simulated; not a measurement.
{"material": "Hf0.5Zr0.5O2 with Al on 6.25% of the cation sites and H on 3.12% of the anion sites, stress-free", "series": ["Hf0.5Zr0.5O2 with 2 Al on cation sites and 2 X on anion sites, in a cell of 32 formula units, stress-free: the element X changes", "Hf0.5Zr0.5O2 with n Al on cation sites and n H on anion sites, in a cell of 32 formula units, stress-free: the number n changes", "Fluorite oxides with 2 Al on cation sites and 2 H on anion sites, in a cell of 32 formula units, stress-free: the host changes", "Hf0.5Zr0.5O2 with 2 X on cation sites and 2 H on anion sites, in a cell of 32 formula units, stress-free: the element X changes"], "method": "Plane-wave PAW DFT in our DFT code, with static nuclei, in a neutral periodic cell of 32 formula units, Hf15Zr15Al2O62H2. Structures were searched with the learned potential PET-MAD, which also proposed the steps, and relaxed on r²SCAN+rVV10's forces at the k-point (¼, ¼, ¼). Values in r²SCAN, PBEsol and LDA are each relaxed again in that functional, on its own lattice, and HSE06's are single points on the r²SCAN+rVV10 structures. Energies, gaps and charges are taken on four k-points that include Γ, after a search for lower electronic states, which also tries spin in the main method, and in the others if the gap is narrow. A gap is between the last filled and the first empty level there, a defect's included. The smooth cutoff is centred at 570 eV, or 510 eV in HSE06. The cell's edges are free and its angles held. The polar phase's long axis is a, its polar and spacer layers alternate along b, and its polar axis is c. Space groups are those of the pure oxides. The starting state was tested for a plateau by relaxing its atoms further, towards 0.001 eV/Å, and then its cell if they moved, and any fall of over 0.5 meV per formula unit was kept. The reversed states and any minimum on a route weren't tested so. The cations are in one fixed quasi-random arrangement. Coordinations are Hoppe's effective ones, with their weighted bond lengths. The dopants' and vacancies' sites aren't searched again in the reversed state, so it can differ in energy. Uniform reversal is a climbing elastic band on which the rows of anions along c are held in step, as is the ions' net shift along a and b. The atoms are otherwise free. A barrier is its top over the starting state. That top wasn't tested for a second unstable direction, so a lower way may lie beside it. The polarisation is half the charge that a reversal moves along c, by Berry phases. Those phases, and the images' and the reversed state's energies, are at (¼, ¼, ¼). The steepest slope is the field along c at which the band's own path would run downhill throughout. Nothing is relaxed in a field, so it only estimates the intrinsic coercive field. Real films switch by nuclei and moving walls, at lower fields. The free path holds no atoms, and its barrier depends on the cell's size. It was searched with PET-MAD, on which its way between the saddles rests. The other methods have only the saddle that is highest in the main one.", "known_errors": ["The checks against measurements give mean differences, for r²SCAN+rVV10 unless another method is named. Our marks were set beforehand. A value's is in brackets, and changes between compositions or stresses have to be within 50% of their size, with 80% going the right way.", "The polarisation by the tetragonal route, against spontaneous ones inferred from Y-doped HfO2 films: 12% off on 3 values (mark 20%). This met our marks.", "That polarisation, against √3 times the remanent one of (111) HfO2 films with Ce, Y or Zr: 2.1 times as large on 5 values (mark 20%); the changes are 46% off; 2 of 2 go the right way. This missed our marks. A remanent value counts only the part of a film that is polar and switches.", "The steepest slope of a uniform reversal's energy against its polarisation, on the route where it's least, against the coercive fields along c of (111) HfO2 films with Ce, Y or Zr: 7.7 times as large on 5 values (mark 50%). This missed our marks. Films switch by nuclei and moving walls.", "Barriers have no measured values. Other dopants weren't checked, nor the effects of vacancies or strain.", "VASP's r²SCAN+rVV10 differs by 4% on 22 barriers (of 74 meV per formula unit on average).", "In undoped crystals, on 24 barriers (of 106 meV per formula unit on average), the differences from the RPA are 5% for r²SCAN+rVV10, 7% for r²SCAN, 5% for PBEsol, 9% for LDA and 12% for HSE06.", "The free path is searched twice, the second time harder, and the lower sound one is kept. ", "Our DFT code warns that the Berry phases' mesh is coarse, but 2×2×4 k-points changed 15 polarisations by 0.3% at most.", "Another quasi-random arrangement of the dopants changed 48 uniform barriers by 11% on average, and 37 meV per formula unit at most."], "doubts": ["Some of these results are doubtful; see the notes after them."], "starting_state": {"r²SCAN+rVV10": {"a_b_c_A": [5.253, 5.013, 5.037], "volume_per_cation_site_A3": 33.15, "by_element": {"Al": {"coordination": 5.3, "bond_A": 1.919, "bader_charge_e": 2.59}, "Hf": {"coordination": 6.6, "bond_A": 2.12, "bader_charge_e": 2.72}, "Zr": {"coordination": 6.6, "bond_A": 2.136, "bader_charge_e": 2.68}, "O": {"coordination": 3.3, "bond_A": 2.113, "bader_charge_e": -1.37}, "H": {"coordination": 2.7, "bond_A": 2.063, "bader_charge_e": -0.62}}, "mean_anion_shifts_from_fluorite_A": {"tetragonal_along_a": 0.374, "polar_along_c": 0.243, "antipolar_along_c": 0.268}}, "gap_eV": {"r²SCAN+rVV10": 4.49, "HSE06": 5.52}}, "uniform_reversal": {"by the tetragonal structure": {"motion": "The threefold oxygens go back through their fluorite sites, and the same layers end polar.", "barrier_meV_per_formula_unit": {"r²SCAN+rVV10": 52.8, "r²SCAN": 51.3, "PBEsol": 49.9, "LDA": 51.8, "HSE06": 47.5}, "polarisation_uC_per_cm2": {"r²SCAN+rVV10": 45.8, "r²SCAN": 43.6, "PBEsol": 46.8, "LDA": 49.6}, "steepest_slope_as_a_field_there_and_back_MV_per_cm": {"r²SCAN+rVV10": [9.2, 6.8], "r²SCAN": [9.7, 6.4], "PBEsol": [8.9, 6.9], "LDA": [8.3, 7.4]}, "reversed_state's_energy_meV_per_formula_unit": {"r²SCAN+rVV10": 35.5, "r²SCAN": 34.6, "PBEsol": 32.2, "LDA": 33.9}, "r²SCAN+rVV10": {"tetragonal_minimum": "yes", "anions'_mean_travel_against_the_cations_A": 0.494, "effective_charge_of_an_anion_over_that_travel_e": -1.92, "images": {"charge_switched_uC_per_cm2": [0.0, 6.2, 12.6, 18.9, 25.2, 34.0, 42.1, 51.5, 61.6, 72.2, 78.1, 84.7, 91.6], "energy_meV_per_formula_unit": [0.0, 5.7, 17.5, 27.4, 30.4, 26.7, 23.5, 29.8, 44.7, 52.9, 49.9, 41.1, 35.5], "largest_force_left_eV_per_A": 0.05}}, "top": {"r²SCAN+rVV10": {"a_b_c_A": [5.25, 5.043, 5.047], "volume_per_cation_site_A3": 33.4, "by_element": {"Al": {"coordination": 4.3, "bond_A": 1.873, "bader_charge_e": 2.59}, "Hf": {"coordination": 6.3, "bond_A": 2.112, "bader_charge_e": 2.72}, "Zr": {"coordination": 6.3, "bond_A": 2.125, "bader_charge_e": 2.68}, "O": {"coordination": 3.1, "bond_A": 2.1, "bader_charge_e": -1.37}, "H": {"coordination": 2.7, "bond_A": 2.118, "bader_charge_e": -0.63}}, "mean_anion_shifts_from_fluorite_A": {"tetragonal_along_a": 0.349, "polar_along_c": -0.145, "antipolar_along_c": -0.143}}, "gap_eV": {"r²SCAN+rVV10": 4.55, "HSE06": 5.67}}}, "with the layers changing roles": {"motion": "The spacer layers turn polar as the polar ones turn into spacers. Halfway is the Pbcn structure, or the tetragonal one where the antipolar shift vanishes.", "barrier_meV_per_formula_unit": {"r²SCAN+rVV10": 86.1, "PBEsol": 49.7, "LDA": 50.5, "HSE06": 58.8}, "HSE06_along_the_band": {"about": "The r²SCAN+rVV10 top is image 8, where the start is 0. HSE06 was run on each inner image whose r²SCAN+rVV10 energy over the start is positive and exceeds 80% of HSE06's at that top, and its highest counts as its top. Its own path wasn't relaxed.", "energy_by_image_meV_per_formula_unit": {"6": 50.1, "7": 58.8, "8": 53.3, "9": 55.0, "10": 46.9}}, "polarisation_uC_per_cm2": {"r²SCAN+rVV10": 45.2, "r²SCAN": 43.0, "PBEsol": 46.3, "LDA": 49.0}, "steepest_slope_as_a_field_there_and_back_MV_per_cm": {"PBEsol": [10.1, 6.3], "LDA": [9.1, 6.1]}, "reversed_state's_energy_meV_per_formula_unit": {"r²SCAN+rVV10": 34.0, "r²SCAN": 32.7, "PBEsol": 30.8, "LDA": 32.8}, "no_field": "In r²SCAN+rVV10 and r²SCAN the band takes another way, or is too irregular for one.", "antipolar_shift_near_halfway_A": {"r²SCAN+rVV10": 0.13, "r²SCAN": 0.34, "PBEsol": 0.02, "LDA": 0.02}, "r²SCAN+rVV10": {"anions'_mean_travel_against_the_cations_A": 0.486, "effective_charge_of_an_anion_over_that_travel_e": -1.92, "images": {"charge_switched_uC_per_cm2": [0.0, 1.4, 4.4, 9.8, 16.3, 28.5, 44.5, 49.9, 49.6, 57.9, 68.6, 80.0, 90.4], "energy_meV_per_formula_unit": [0.0, 0.4, 3.1, 12.2, 24.8, 38.4, 56.0, 75.7, 86.3, 81.1, 63.5, 42.4, 34.0], "largest_force_left_eV_per_A": 0.08}}, "top": {"r²SCAN+rVV10": {"a_b_c_A": [5.468, 4.993, 5.098], "volume_per_cation_site_A3": 34.79, "by_element": {"Al": {"coordination": 5.3, "bond_A": 1.912, "bader_charge_e": 2.6}, "Hf": {"coordination": 5.8, "bond_A": 2.079, "bader_charge_e": 2.72}, "Zr": {"coordination": 5.7, "bond_A": 2.095, "bader_charge_e": 2.69}, "O": {"coordination": 2.8, "bond_A": 2.073, "bader_charge_e": -1.37}, "H": {"coordination": 2.6, "bond_A": 2.088, "bader_charge_e": -0.64}}, "mean_anion_shifts_from_fluorite_A": {"tetragonal_along_a": 0.462, "polar_along_c": -0.024, "antipolar_along_c": 0.277}}, "gap_eV": {"r²SCAN+rVV10": 4.79, "HSE06": 5.91}}}, "across the cation planes": {"motion": "The threefold oxygens go on through a plane of cations, by the Pbcm structure. That moves charge the opposite way to the other two routes.", "barrier_meV_per_formula_unit": {"r²SCAN+rVV10": 159.7, "r²SCAN": 174.8, "PBEsol": 155.5, "LDA": 149.0, "HSE06": 189.9}, "polarisation_uC_per_cm2": {"r²SCAN+rVV10": 73.7, "r²SCAN": 75.3, "PBEsol": 72.8, "LDA": 72.2}, "steepest_slope_as_a_field_there_and_back_MV_per_cm": {"r²SCAN+rVV10": [16.5, 15.6], "r²SCAN": [17.5], "PBEsol": [15.3], "LDA": [16.3, 15.8]}, "reversed_state's_energy_meV_per_formula_unit": {"r²SCAN+rVV10": 34.0, "r²SCAN": 33.1, "PBEsol": 30.9, "LDA": 32.0}, "r²SCAN+rVV10": {"anions'_mean_travel_against_the_cations_A": 0.767, "effective_charge_of_an_anion_over_that_travel_e": -1.99, "images": {"charge_switched_uC_per_cm2": [0.0, 8.7, 20.7, 36.1, 56.0, 79.8, 97.1, 113.7, 128.5, 139.9, 147.4], "energy_meV_per_formula_unit": [0.0, 10.0, 46.9, 94.3, 141.8, 159.8, 147.9, 115.8, 75.4, 42.6, 34.0], "largest_force_left_eV_per_A": 0.04}}, "top": {"r²SCAN+rVV10": {"a_b_c_A": [5.246, 4.953, 4.963], "volume_per_cation_site_A3": 32.24, "by_element": {"Al": {"coordination": 5.2, "bond_A": 1.933, "bader_charge_e": 2.58}, "Hf": {"coordination": 6.4, "bond_A": 2.119, "bader_charge_e": 2.71}, "Zr": {"coordination": 6.3, "bond_A": 2.129, "bader_charge_e": 2.67}, "O": {"coordination": 3.1, "bond_A": 2.097, "bader_charge_e": -1.36}, "H": {"coordination": 3.3, "bond_A": 2.152, "bader_charge_e": -0.65}}, "mean_anion_shifts_from_fluorite_A": {"tetragonal_along_a": 0.375, "polar_along_c": 0.65, "antipolar_along_c": 0.652}}, "gap_eV": {"r²SCAN+rVV10": 4.4, "HSE06": 5.52}}}}, "easiest_uniform_route": {"r²SCAN+rVV10": "by the tetragonal structure", "PBEsol": "with the layers changing roles or by the tetragonal structure (within 2 meV)", "LDA": "with the layers changing roles or by the tetragonal structure (within 2 meV)", "HSE06": "by the tetragonal structure"}, "lowest_free_path_found": {"search": "PET-MAD relaxed 14 paths, towards 3 reversed states. The one that was kept, by its r²SCAN+rVV10 top, began as the route with the layers changing roles, taken as a moving front. It has 2 high summits in PET-MAD, of which r²SCAN+rVV10 refined 1.", "barrier_meV_per_formula_unit": {"r²SCAN+rVV10": 42.3, "r²SCAN": 40.8, "PBEsol": 40.1, "LDA": 39.0, "HSE06": 39.4}, "r²SCAN+rVV10": {"barrier_eV_per_cell": 1.35, "barrier_over_the_lowest_uniform_one": 0.8, "rows_of_oxygen_at_the_top": {"under a fifth of the way": 1, "on their way": 7, "over four fifths of the way": 8}}, "top": {"r²SCAN+rVV10": {"a_b_c_A": [5.227, 5.036, 5.051], "volume_per_cation_site_A3": 33.24, "by_element": {"Al": {"coordination": 4.9, "bond_A": 1.891, "bader_charge_e": 2.59}, "Hf": {"coordination": 6.4, "bond_A": 2.119, "bader_charge_e": 2.72}, "Zr": {"coordination": 6.4, "bond_A": 2.13, "bader_charge_e": 2.68}, "O": {"coordination": 3.1, "bond_A": 2.106, "bader_charge_e": -1.37}, "H": {"coordination": 2.6, "bond_A": 2.098, "bader_charge_e": -0.62}}, "mean_anion_shifts_from_fluorite_A": {"tetragonal_along_a": 0.335, "polar_along_c": -0.137, "antipolar_along_c": 0.135}}, "gap_eV": {"r²SCAN+rVV10": 4.42, "HSE06": 5.55}}}, "changes": {"from": "Hf0.5Zr0.5O2, stress-free", "the barrier to uniform reversal by the tetragonal structure, in meV per formula unit": {"r²SCAN+rVV10": -9.4, "r²SCAN": -9.8, "PBEsol": -9.3, "LDA": -5.1, "HSE06": -11.9, "methods_agree_on_the_sign": "yes"}, "the barrier to uniform reversal with the layers changing roles, in meV per formula unit": "Not compared, as the two cases' bands pass by different structures halfway.", "the barrier to uniform reversal across the cation planes, in meV per formula unit": {"r²SCAN+rVV10": 11.5, "r²SCAN": 13.0, "PBEsol": 3.1, "LDA": 0.7, "HSE06": 8.4, "methods_agree_on_the_sign": "too close to tell"}, "the barrier on the lowest free path found, in meV per formula unit": {"methods_agree_on_the_sign": "yes", "note": "The two paths lead to different reversed states, by different routes, which the methods can rank differently."}, "the polarisation that reverses by the tetragonal structure, in μC/cm²": {"r²SCAN+rVV10": -8.0, "r²SCAN": -8.4, "PBEsol": -7.7, "LDA": -7.1, "methods_agree_on_the_sign": "yes"}, "the polarisation that reverses across the cation planes, in μC/cm²": {"r²SCAN+rVV10": 6.4, "r²SCAN": 6.8, "PBEsol": 5.8, "LDA": 5.5, "methods_agree_on_the_sign": "yes"}}, "r²SCAN+rVV10_structure_at_the_top_by_the_tetragonal_structure": {"cell_A": [[10.499, 0.0, 0.0], [0.0, 10.086, 0.0], [0.0, 0.0, 10.094]], "fractional_positions": {"Al": "0.0076 0.0021 0.0210; 0.2644 0.5031 0.2718", "Hf": "0.9949 0.0110 0.5250; 0.0248 0.2459 0.7722; 0.9878 0.5071 0.5184; 0.0016 0.7540 0.2651; 0.2392 0.2674 0.5052; 0.2357 0.7427 0.5173; 0.5127 0.2424 0.2832; 0.5146 0.2401 0.7818; 0.4865 0.5024 0.0318; 0.4857 0.4989 0.5269; 0.5068 0.7408 0.2803; 0.7636 0.9986 0.7800; 0.7392 0.2354 0.0288; 0.7390 0.2410 0.5286; 0.7383 0.7361 0.0315", "Zr": "0.0001 0.2438 0.2598; 0.9921 0.5009 0.0232; 0.0050 0.7508 0.7759; 0.2598 0.0100 0.2786; 0.2629 0.0094 0.7675; 0.2453 0.2480 0.0327; 0.2599 0.5069 0.7747; 0.2408 0.7383 0.0389; 0.4876 0.0015 0.0301; 0.4913 0.9987 0.5302; 0.5094 0.7392 0.7801; 0.7601 0.9928 0.2757; 0.7585 0.4985 0.2772; 0.7605 0.4998 0.7753; 0.7385 0.7418 0.5313", "O": "0.1462 0.1176 0.1527; 0.1028 0.1328 0.4002; 0.1539 0.1307 0.6462; 0.1020 0.1040 0.9028; 0.0808 0.3505 0.1108; 0.1649 0.3872 0.3651; 0.0844 0.3665 0.6209; 0.1716 0.3558 0.8714; 0.1505 0.6131 0.1731; 0.0818 0.6486 0.4197; 0.1441 0.6262 0.6595; 0.1056 0.6269 0.9103; 0.0793 0.8583 0.1009; 0.1619 0.8678 0.3686; 0.0875 0.8738 0.6344; 0.3961 0.1411 0.1523; 0.3565 0.1344 0.4055; 0.4030 0.1273 0.6586; 0.3582 0.1363 0.9020; 0.3266 0.4069 0.1299; 0.4111 0.3820 0.3793; 0.3326 0.3945 0.6247; 0.4224 0.3918 0.8748; 0.3966 0.6467 0.1432; 0.3398 0.6227 0.3897; 0.3935 0.6376 0.6437; 0.3552 0.6358 0.8988; 0.3279 0.9012 0.1187; 0.4138 0.8871 0.3737; 0.3297 0.8927 0.6182; 0.4180 0.8936 0.8704; 0.6454 0.1106 0.1547; 0.6056 0.1120 0.4052; 0.6510 0.1114 0.6550; 0.6131 0.1057 0.9036; 0.5819 0.3493 0.1193; 0.6658 0.3519 0.3731; 0.5795 0.3499 0.6219; 0.6764 0.3447 0.8690; 0.6403 0.6065 0.1500; 0.5978 0.6096 0.4003; 0.6413 0.6089 0.6498; 0.6060 0.6055 0.9008; 0.5827 0.8534 0.1263; 0.6625 0.8547 0.3794; 0.5848 0.8545 0.6301; 0.6752 0.8489 0.8749; 0.9004 0.1151 0.1178; 0.8533 0.1393 0.3907; 0.8990 0.1390 0.6526; 0.8363 0.3760 0.1263; 0.9195 0.3967 0.3653; 0.8277 0.3994 0.6105; 0.9221 0.3908 0.8651; 0.8941 0.6212 0.1487; 0.8447 0.6371 0.3953; 0.8941 0.6383 0.6493; 0.8564 0.6376 0.8981; 0.8353 0.8640 0.1422; 0.9197 0.8995 0.3757; 0.8366 0.8939 0.6241; 0.9285 0.9160 0.8787", "H": "0.1797 0.8484 0.8639; 0.8445 0.1475 0.8841"}}, "notes_on_the_results": {"doubts": ["A force of 0.08 eV/Å is left in the top of the route with the layers changing roles.", "In r²SCAN the band with the layers changing roles settled on another way than in r²SCAN+rVV10, so its top (64.6 meV per formula unit) isn't counted as this route's barrier.", "In r²SCAN+rVV10 the band with the layers changing roles turns sharply at its highest image, which thus wasn't climbing when the band ended. So that barrier is only that image's height, and may be no saddle's."]}, "run_times": ["tighter r²SCAN+rVV10 relaxations of the phases in our DFT code, 15 runs (96 atoms): 50 to 159 s each on 8 vCPUs (AMD EPYC 9755, Intel Xeon 6975P-C).", "one route's r²SCAN+rVV10 relaxations and elastic bands in our DFT code, with starts and steps from PET-MAD, 3 runs (96 atoms): 988 to 1,611 s each on 8 vCPUs (AMD EPYC 9755).", "a search for paths with PET-MAD, and its r²SCAN+rVV10 saddles in our DFT code, 2 runs (96 atoms): 1,405 to 1,756 s each on 16 vCPUs (AMD EPYC 9755, Intel Xeon Platinum 8375C).", "r²SCAN+rVV10 single points in our DFT code, with a search for lower electronic states and Bader charges (96 atoms): 2,358 s on 8 vCPUs (AMD EPYC 9755).", "the phases, bands and saddle relaxed again in r²SCAN, in our DFT code, with steps from PET-MAD (96 atoms): 2,163 s on 8 vCPUs (AMD EPYC 9755).", "tighter r²SCAN relaxations of the phases in our DFT code (96 atoms): 319 s on 8 vCPUs (AMD EPYC 9755).", "r²SCAN single points in our DFT code, with a search for lower electronic states (96 atoms): 974 s on 8 vCPUs (AMD EPYC 9755).", "the phases, bands and saddle relaxed again in PBEsol, in our DFT code, with steps from PET-MAD (96 atoms): 1,396 s on 8 vCPUs (AMD EPYC 9755).", "tighter PBEsol relaxations of the phases in our DFT code (96 atoms): 192 s on 8 vCPUs (AMD EPYC 9755).", "PBEsol single points in our DFT code, with a search for lower electronic states (96 atoms): 269 s on 8 vCPUs (AMD EPYC 9755).", "the phases, bands and saddle relaxed again in LDA, in our DFT code, with steps from PET-MAD (96 atoms): 2,562 s on 8 vCPUs (AMD EPYC 9755).", "tighter LDA relaxations of the phases in our DFT code (96 atoms): 180 s on 8 vCPUs (AMD EPYC 9755).", "LDA single points in our DFT code, with a search for lower electronic states (96 atoms): 190 s on 8 vCPUs (AMD EPYC 9755).", "HSE06 single points in our DFT code, with a search for lower electronic states, 2 runs (96 atoms): 44 to 73 s each on one H100.", "r²SCAN+rVV10 single points in our DFT code, with a search for lower electronic states and Berry phases (96 atoms): 2,836 s on 8 vCPUs (AMD EPYC 9755).", "r²SCAN single points in our DFT code, with a search for lower electronic states and Berry phases (96 atoms): 2,119 s on 8 vCPUs (AMD EPYC 9755).", "PBEsol single points in our DFT code, with a search for lower electronic states and Berry phases (96 atoms): 505 s on 8 vCPUs (AMD EPYC 9755).", "LDA single points in our DFT code, with a search for lower electronic states and Berry phases (96 atoms): 494 s on 8 vCPUs (AMD EPYC 9755).", "r²SCAN+rVV10 single points in our DFT code, with a search for lower electronic states, 2 runs (96 atoms): 295 to 355 s each on 8 vCPUs (AMD EPYC 9755)."]}